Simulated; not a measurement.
{"formula": "NdZn2", "space_group": "Imma", "property": "surface energy and work function", "of": {"face": "(0 1 1)", "termination": "NdZn, with Zn at 0.92 Å beneath it as cut"}, "method": {"name": "r²SCAN on a slab", "program": "our DFT code", "known_error": "In our r²SCAN tests, work functions were 0.2 eV too low on average and up to 0.7 (37 faces of 16 crystals), and five elements' mean surface energies within 21% of measurement; compounds' are untested."}, "notes": ["The surface stress is rough: in our test on one face of a metal, it went from 0.8 to 1.9 N/m with the mesh and the thickness.", "The cut breaks 24.9 Nd–Zn (3.17 to 3.36 Å), 12.5 Nd–Nd (3.76 to 3.90 Å) and 4.2 Zn–Zn (2.60 Å) bonds per nm², for the two new faces together.", "The slab is bare and stoichiometric. A learned potential (PET-OMat) chose its cut and starting positions, from which r²SCAN relaxed it. A reconstruction may have been missed, and no other thickness was tried.", "The remaining notes are on the crystal's structure and ground state.", "Nd is calculated as trivalent, with its 4f electrons held in the core, so their moment and levels are left out. Its PAW file is pslibrary's, regenerated with an added f projector that was set by agreement with VASP."], "caution": "The crystal's structure or ground state is in some doubt; see the notes after the results.", "values": {"surface_energy_J_per_m2": 0.88, "work_function_eV": 2.99, "tensile_surface_stress_averaged_over_directions_N_per_m": 1.1, "outer_atoms_move_out_from_slab_middle_A": {"Zn": -0.22, "Nd": 0.0}}, "structure": {"cell": {"a": 4.572, "b": 7.437, "c": 7.453}, "sites": [["Nd", "4e", 0, 0.25, 0.0383], ["Zn", "8h", 0, 0.0561, 0.665]], "relaxed_in": "r²SCAN", "starting_structure": "a measured one from the Crystallography Open Database", "slab": {"atoms": 18, "thickness_A": 15.8, "surface_cell": {"a": 4.57, "b": 5.74, "gamma": 66.5}}}, "ground_state": {"method": "r²SCAN", "program": "our DFT code", "energy_above_hull_meV_per_atom": 0, "magnetic_order_without_4f_moments": "none"}, "notes_on_the_results": {"notes": ["The remaining notes are on the crystal's structure and ground state.", "Learned potentials relaxed some other structures of this formula and put them higher, and DFT didn't calculate them, so one may still be lower."]}, "run_times": {"this_property": ["The learned potential PET-OMat, first guess at the structure, which DFT may not use (6 atoms): 12 s on 4 vCPUs (AMD EPYC).", "The learned potential PET-OMat, screening and relaxations of candidate slabs, 3 runs (at most 112 atoms): from 37 s (1 face) to 2.7 min (12 faces) on 16 vCPUs, summing to 4.1 min.", "Our DFT code, r²SCAN relaxation in a fixed cell, 4 runs (cell with vacuum): from 12 s (18 atoms, 64 k-points, 4 steps) to 73 s (24 atoms, 49 k-points, 5 steps) on 16 vCPUs, summing to 3.0 min.", "Our DFT code, r²SCAN single point, 7 runs: from 9 s (6 atoms, 1,700 k-points) to 80 s (24 atoms, 100 k-points, cell with vacuum) on 16 vCPUs, summing to 4.5 min.", "Together these used 3.1 vCPU-hours.", "These runs were for 4 cuts of its faces together."]}}